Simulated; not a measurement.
{"formula": "SrPt2InGe", "space_group": "P4/nmm", "property": "relaxed structure and formation energy", "method": {"name": "r²SCAN", "program": "our DFT code", "known_error": "On alloys and other crystals with few anions or none in our tests, it missed measured formation enthalpies by 0.05 eV per atom and volumes by 1.5% on average. Its competing phases and elements may have used any of our builds. Put on one zero, their energies agreed within 0.13 meV per atom in nine of ten, but about one magnetic run in fifty ended in another state."}, "notes": ["A learned potential took the relaxation's first steps, and DFT finished it. No distortion of lower symmetry was looked for, except any that an order of spins or orbitals brings, so the crystal may be unstable against one.", "The values with spin–orbit coupling rest on a further run, with no atom moved. All the others leave it out. In our tests on six compounds, our DFT code and VASP differed by 0.01 eV per atom on average in the coupling's effect on the formation energy.", "The hull is built from a list of measured and predicted phases of these elements, in the same method. Most of those were relaxed by a learned potential and then loosely by DFT, which in a few left the potential's cell as it was.", "In our tests the cohesive energies of 22 transition metals missed by 0.4 eV per atom on average, and a compound carries its elements' errors in proportion.", "The states at the Fermi level are averaged over about 0.1 eV.", "A label such as Pt1 counts that element's sites, in the structure's order.", "The formation energy is relative to fcc Sr (ferromagnetic in r²SCAN, unlike the real metal; the moments lower that metal by about 8 meV per Sr atom), fcc Pt, tetragonal In and diamond Ge.", "Our list of phases has no other structure of this formula, so none was compared."], "structure": {"origin_choice": 2, "cell": {"a": 4.461, "c": 10.667}, "sites": [["Sr", "2c", 0.25, 0.25, 0.2353], ["Pt", "2a", 0.75, 0.25, 0], ["Pt", "2c", 0.25, 0.25, 0.654], ["In", "2b", 0.75, 0.25, 0.5], ["Ge", "2c", 0.25, 0.25, 0.8852]], "relaxed_in": "r²SCAN", "before_relaxation": {"source": "a calculated one from the Open Quantum Materials Database", "space_group": "P4/nmm", "origin_choice": 2, "cell": {"a": 4.493, "c": 10.794}, "sites": [["Sr", "2c", 0.25, 0.25, 0.2353], ["Pt", "2a", 0.75, 0.25, 0], ["Pt", "2c", 0.25, 0.25, 0.6552], ["In", "2b", 0.75, 0.25, 0.5], ["Ge", "2c", 0.25, 0.25, 0.8853]]}}, "values": {"formation_energy_eV_per_atom": -0.861, "energy_above_hull_meV_per_atom": 0, "cohesive_energy_eV_per_atom": 4.75, "band_gap_eV": 0.0, "states_at_fermi_level_per_eV_per_atom": 0.5, "unenhanced_sommerfeld_coefficient_mJ_per_K2_per_mol_of_atoms": 1.18, "density_g_per_cm3": 10.41, "volume_Å3_per_atom": 21.23, "magnetic_order": "none", "formation_energy_with_spin_orbit_eV_per_atom": -0.832, "band_gap_with_spin_orbit_eV": 0.0, "states_at_fermi_level_with_spin_orbit_per_eV_per_atom": 0.51, "dimensions_of_bonding": 3, "is_polar": false, "nearest_neighbours_Å": {"Pt–Ge": 2.47, "Pt–In": 2.77, "Sr–Pt": 3.36}, "neighbours": {"Sr": "8 Pt (4 at 3.36 and 4 at 3.37 Å), 4 Ge at 3.41 Å and 4 In at 3.60 Å [1 more Ge at 3.73 Å]", "Pt1": "4 Ge at 2.54 Å, 4 Pt at 3.15 Å and 4 Sr at 3.36 Å", "Pt2": "1 Ge at 2.47 Å, 4 In at 2.77 Å and 4 Sr at 3.37 Å", "In": "4 Pt at 2.77 Å, 4 In at 3.15 Å and 4 Sr at 3.60 Å [distorted cuboctahedron]", "Ge": "5 Pt (1 at 2.47 and 4 at 2.54 Å) and 4 Sr at 3.41 Å [1 more Sr at 3.73 Å]"}, "shortest_distances_of_other_pairs_Å": {"Ge–Ge": 3.99}, "lowest_mixture_of_other_formulas": [{"formula": "SrPtGe", "space_group": "P2_13", "share_of_atoms": 0.6, "formation_energy_eV_per_atom": -0.996, "structure_is_from": "the Materials Project"}, {"formula": "PtIn", "space_group": "P6_3/mmc", "share_of_atoms": 0.4, "formation_energy_eV_per_atom": -0.626, "structure_is_from": "OQMD"}], "energy_above_that_mixture_meV_per_atom": -13}, "notes_on_the_results": {"notes": ["The relaxed crystal is itself among the listed phases, one from OQMD.", "No lower state came from starting with parallel spins."]}, "run_times": {"relaxation_and_ground_state": ["The learned potential PET-MAD, first guess at the structure, which DFT may not use (10 atoms): 15 s on 4 vCPUs (AMD EPYC).", "Our DFT code, r²SCAN single point, 5 runs (10 atoms): from 9 s (144 k-points, light settings) to 21 s (432 k-points) on 4 vCPUs (AMD EPYC), summing to 76 s.", "Our DFT code, r²SCAN relaxation (10 atoms, 196 k-points, 5 steps): 12 s on 16 vCPUs (AMD EPYC).", "Our DFT code, r²SCAN single point with band energies (10 atoms, 200 k-points, bands at 121 k-points): 14 s on 16 vCPUs (AMD EPYC).", "Our DFT code, r²SCAN single point with density of states (10 atoms, 147 k-points, 1,176-point k-mesh for the density of states): 8 s on 16 vCPUs (AMD EPYC).", "Our DFT code, r²SCAN+SOC single point with density of states (10 atoms, 147 k-points, 1,176-point k-mesh for the density of states): 31 s on 16 vCPUs (AMD EPYC).", "Together these used 23 vCPU-minutes."]}}